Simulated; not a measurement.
{"formula": "Sr3ErRhO6", "space_group": "R-3c", "property": "elastic stiffness", "method": {"name": "r²SCAN, from the stresses under strains of about 1% with the atoms relaxed, at 0 K", "program": "our DFT code", "known_error": "In our tests of r²SCAN on semiconductors and insulators without moments, the bulk modulus was typically 6% from the measured one (167 crystals), and the shear modulus 4%, mostly too high (57)."}, "notes": ["The constants are the independent ones, in Voigt's notation, with x along a and y in the plane of a and b.", "The first three moduli are a polycrystal's, as Hill's means of Reuss's and Voigt's bounds, and they give the sound speeds and the Debye temperature. The hydrostatic bulk modulus is a single crystal's, in the limit of zero pressure. The minimum conductivity is Cahill's estimate of what vibrations alone would carry in the same solid fully disordered, at high temperature, and isn't the crystal's.", "An elastically stable crystal can still have unstable vibrations.", "With 4f held in the core, any softening from those electrons' order or their response to a strain is left out. In our tests on 19 such crystals of trivalent lanthanides, eight of them elements, the bulk modulus was typically 4% from the measured one.", "The remaining notes are on the crystal's structure and ground state.", "Er is calculated as trivalent, with its 4f electrons held in the core, so their moment and levels are left out. Its PAW file is pslibrary's, regenerated with an added f projector that was set by agreement with VASP.", "The gap in r²SCAN is usually too narrow, but the 4f levels that are left out, above all Pr's and Tb's, can really lie inside a wide gap, and make the real one narrower still."], "values": {"bulk_modulus_GPa": 120, "shear_modulus_GPa": 66.8, "young_modulus_GPa": 169, "poisson_ratio": 0.27, "elastically_stable": true, "elastic_constants_GPa": {"C11": 192, "C12": 77.4, "C13": 69.8, "C33": 273, "C44": 69.7, "C14": 10.9}, "density_g_per_cm3": 6.74, "hydrostatic_bulk_modulus_GPa": 119, "bulk_modulus_bounds_GPa": [119, 121], "shear_modulus_bounds_GPa": [64.9, 68.6], "universal_anisotropy_index": 0.31, "bulk_over_shear_modulus": 1.8, "young_moduli_along_x_y_z_GPa": [151, 151, 237], "linear_compressibilities_along_x_y_z_per_TPa": [3.19, 3.19, 2.04], "longitudinal_sound_speed_km_per_s": 5.57, "transverse_sound_speed_km_per_s": 3.15, "mean_sound_speed_km_per_s": 3.5, "debye_temperature_K": 432, "minimum_lattice_thermal_conductivity_W_per_m_K": 1.1}, "structure": {"cell": {"a": 9.762, "c": 11.264}, "sites": [["Sr", "18e", 0.3694, 0, 0.25], ["Er", "6a", 0, 0, 0.25], ["Rh", "6b", 0, 0, 0], ["O", "36f", 0.022, 0.1778, 0.3863]], "relaxed_in": "r²SCAN", "starting_structure": "a calculated one from the Materials Project"}, "ground_state": {"method": "r²SCAN", "program": "our DFT code", "energy_above_hull_meV_per_atom": 0, "magnetic_order_without_4f_moments": "none"}, "run_times": {"this_property": ["Our DFT code, r²SCAN relaxation in a fixed cell for the elastic constants, 4 runs (22 atoms, 54 k-points): from 19 s (5 steps) to 25 s (4 steps) on 16 vCPUs (AMD EPYC), summing to 83 s."]}}